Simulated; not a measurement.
{"formula": "CsHoS2", "space_group": "P6_3/mmc", "property": "band gap under pressure", "method": {"name": "r²SCAN+rVV10, from cells of slightly less and more volume with the shape and atoms relaxed, at 0 K", "program": "our DFT code", "known_error": "In our tests of r²SCAN on nine mostly stiff crystals without moments, the gap's dE/d ln V was on average 1.0 eV from the measured one and its dE/dP 7 meV per GPa, though a soft crystal's error per GPa can be many times that; none of those tests used our PAW files with 4f in the core."}, "notes": ["With 4f held in the core, the band edges are those of the other electrons, and the real crystal may have a 4f level between them.", "The remaining notes are on the crystal's structure and ground state.", "Ho is calculated as trivalent, with its 4f electrons held in the core, so their moment and levels are left out. Its PAW file is pslibrary's, regenerated with an added f projector that was set by agreement with VASP.", "The gap in r²SCAN+rVV10 is usually too narrow, but the 4f levels that are left out, above all Pr's and Tb's, can really lie inside a wide gap, and make the real one narrower still."], "caution": "Some of these results are doubtful; see the notes after them.", "values": {"gap_slope_with_pressure_meV_per_GPa": -38.6, "gap_slope_with_log_volume_eV": 1.88, "least_direct_gap_slope_with_log_volume_eV": null, "hydrostatic_bulk_modulus_GPa": 48.7}, "structure": {"cell": {"a": 4.032, "c": 15.997}, "sites": [["Cs", "2c", "1/3", "2/3", 0.25], ["Ho", "2a", 0, 0, 0], ["S", "4f", "1/3", "2/3", 0.5913]], "relaxed_in": "r²SCAN+rVV10", "starting_structure": "a calculated one from the Materials Project"}, "ground_state": {"method": "r²SCAN+rVV10", "program": "our DFT code", "energy_above_hull_meV_per_atom": 0, "band_gap_eV": 2.49, "magnetic_order_without_4f_moments": "none"}, "notes_on_the_results": {"notes": ["With 2% less and more volume (steps of 0.02 in ln V), and the shape and atoms relaxed, the pressure changes by +1.02 and −0.93 GPa, which is a bulk modulus of 48.7 GPa. Each 1% of volume changes a by 0.35% and c by 0.31%.", "The r²SCAN+rVV10 gap changes by −39 meV when squeezed and by +36 meV when stretched, so dE/d ln V is 1.88 eV and dE/dP is −38.6 meV per GPa.", "The least direct gap changes by −47 meV when squeezed and by +31 meV when stretched. Those make no single slope. The squeezed side alone gives a dE/d ln V of 2.35 eV and the stretched side 1.53, and neither counts as a result."]}, "run_times": {"this_property": ["Our DFT code, r²SCAN+rVV10 relaxation in a fixed cell, 5 runs (8 atoms, 243 k-points): from 8 s (1 step) to 11 s (3 steps) on 16 vCPUs (AMD EPYC), summing to 47 s.", "Our DFT code, r²SCAN+rVV10 single point with band energies, 3 runs (8 atoms, 72 k-points, bands at 27 k-points): 12 to 13 s each on 4 vCPUs (AMD EPYC), summing to 37 s.", "Together these used 15 vCPU-minutes."]}}